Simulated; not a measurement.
{"material": "amorphous Ag₂₀Ge₁₉Si₁₁S₅₀", "nominal_atomic_percent": {"Ag": 20.0, "Ge": 19.0, "S": 50.0, "Si": 11.0}, "how_its_cells_were_made": "The learned potential PET-MAD-S 1.6 cooled 6 melts of about 100 atoms (starting temperature 1600 to 1900 K) at 18 to 21 K/ps, under 1 GPa and with its pressure corrected to DFT's, to 45% of their starting temperature, and then to 300 K in a few ps. VASP, in r²SCAN+rVV10 without spin, then relaxed each glass's atoms and volume at 0 K. The melts were cooled under a load, which was chosen to bring six trial glasses near their measured densities. So fast a quench leaves more disorder than a real glass has, and the composition may really crystallise or unmix.", "cell": "Number 5 of 6. One cell's values scatter about the glass's.", "atoms_in_the_cell": {"Ag": 20, "Ge": 19, "S": 50, "Si": 11}, "structure": {"method": "A learned potential's quench, last relaxed in r²SCAN+rVV10 by our DFT code.", "cubic_cell_side_angstrom": 13.059, "positions_angstrom": {"Ag": [[5.87, 12.37, 1.62], [9.09, 6.82, 3.88], [7.3, 5.65, 11.59], [4.09, 6.38, 2.43], [3.7, 8.36, 10.24], [10.83, 12.06, 6.63], [0.8, 9.64, 10.15], [8.74, 0.06, 1.61], [2.97, 2.73, 2.8], [4.83, 10.06, 6.94], [10.29, 5.0, 1.87], [9.33, 2.93, 5.09], [10.2, 12.11, 12.47], [8.97, 7.18, 0.43], [5.76, 12.78, 7.73], [11.33, 5.6, 9.48], [4.5, 3.7, 8.94], [2.31, 2.15, 10.22], [6.55, 8.32, 11.32], [9.62, 1.9, 12.26]], "Ge": [[4.16, 9.54, 2.21], [7.12, 6.73, 9.22], [6.18, 6.45, 5.65], [7.13, 4.27, 4.68], [2.13, 5.97, 7.28], [12.75, 12.38, 11.81], [8.77, 12.26, 5.16], [12.03, 9.88, 6.54], [5.86, 0.6, 4.14], [11.98, 2.29, 7.97], [3.54, 3.6, 5.17], [6.23, 4.99, 2.33], [7.71, 11.3, 0.08], [12.13, 3.27, 12.1], [6.91, 10.11, 2.9], [8.5, 11.26, 10.0], [3.1, 10.96, 12.46], [5.77, 1.04, 11.48], [9.35, 0.5, 10.21]], "S": [[4.37, 0.51, 9.52], [5.24, 2.87, 1.71], [3.75, 10.11, 4.59], [5.62, 3.48, 11.27], [6.55, 10.98, 11.09], [0.71, 4.0, 10.47], [2.35, 7.98, 1.73], [3.39, 11.71, 1.52], [11.57, 1.37, 5.72], [7.57, 9.14, 0.85], [3.28, 6.02, 9.69], [0.41, 1.36, 0.05], [2.62, 3.58, 7.28], [8.6, 10.25, 7.97], [11.93, 7.98, 1.56], [1.19, 9.39, 6.56], [1.01, 7.26, 11.78], [1.7, 12.77, 5.22], [0.82, 10.56, 12.58], [0.5, 2.48, 3.22], [3.02, 4.9, 0.09], [0.32, 10.12, 3.38], [0.77, 6.45, 4.27], [6.82, 4.63, 8.2], [12.0, 12.7, 2.86], [8.12, 1.15, 3.85], [4.22, 9.07, 12.53], [12.71, 4.74, 0.83], [5.67, 2.64, 5.6], [1.08, 12.88, 9.97], [7.61, 1.38, 8.95], [11.12, 0.23, 8.87], [3.51, 1.31, 12.51], [9.14, 4.02, 10.77], [10.95, 8.17, 5.38], [6.46, 11.89, 5.66], [9.06, 10.81, 3.38], [5.74, 7.65, 7.56], [10.69, 5.03, 4.38], [6.9, 7.83, 3.99], [11.97, 8.88, 8.65], [7.95, 4.9, 0.9], [9.67, 9.59, 11.03], [12.72, 5.52, 7.28], [4.05, 5.91, 5.0], [10.33, 2.27, 1.54], [10.75, 6.73, 11.73], [9.95, 3.53, 7.5], [3.18, 10.36, 8.91], [9.24, 6.96, 8.39]], "Si": [[8.41, 3.37, 8.94], [1.73, 10.56, 4.91], [12.02, 6.35, 5.44], [12.38, 6.65, 12.99], [0.02, 0.7, 4.39], [9.88, 8.89, 9.02], [0.6, 8.06, 2.88], [12.25, 1.46, 1.81], [2.02, 5.46, 11.28], [4.28, 3.21, 12.88], [3.05, 11.99, 10.22]]}}, "density": {"method": "The volume that VASP's r²SCAN+rVV10 gave after the learned potential's quench.", "known_error": "It was about 4% under the measured density in 32 chalcogenide glasses and films.", "g_per_cm3": 4.06}, "thermal_conductivity": {"method": "Calculated by the harmonic theory of Allen and Feldman, in r²SCAN+rVV10 without spin, by our plane-wave PAW DFT code. That relaxed the cell's atoms again at its volume, to 0.003 eV/Å, and found its force constants by perturbation theory, at 420 eV and Γ. They were interpolated to 4×4×4 wavevectors. The long-ranged forces of the Born charges are left out in this cell, where the filled and empty levels at that k-point, which may be a defect's, lie within 0.5 eV, and the levels there are smeared by 0.05 eV. A mode's diffusivity sums its couplings to the others by the heat flux, and we gave that sum's delta function a Gaussian's standard deviation of 0.59 meV, which is four spacings of the lower half of the modes. The modes have Bose–Einstein statistics, and the structure is frozen at every temperature. Anharmonicity, the long free paths of sound waves, any electrons' heat and a film's interfaces are left out.", "known_error": "It usually reads low, and it failed its check on changes. For about 35 chalcogenide glasses and films at room temperature, it gave a median of about 0.75 of the measured value, and 0.6 to 1.15 for eight in ten. Most bulk selenides read about 0.7, as did Ge₂Sb₂Te₅, the best-measured film, while one laboratory's films and two Te-rich glasses mostly read high. It followed the changes among bulk Ge–Ga–Se glasses, but among like tellurides it did worse than assuming none. Other temperatures are unchecked, and many such glasses soften or crystallise below 600 K.", "at_300_k_w_per_m_k": 0.249, "along_x_y_and_z_at_300_k_w_per_m_k": [0.231, 0.242, 0.274], "by_temperature_w_per_m_k": {"100 K": 0.203, "150 K": 0.227, "200 K": 0.239, "250 K": 0.245, "300 K": 0.249, "400 K": 0.253, "500 K": 0.255, "600 K": 0.256}}, "run_times": ["r²SCAN+rVV10 relaxation, perturbation theory and Allen–Feldman sums in our DFT code (100 atoms): 733 s on 16 vCPUs (AMD EPYC)."]}